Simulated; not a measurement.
{"material": "amorphous Hf₃₁Al₃₀La₂₀Ti₁₉ oxide", "family": "amorphous high-κ oxides", "design": {"base": "Hf", "second": "La", "second_percent": 20, "third": "Al", "third_percent": 30, "fourth": "Ti", "fourth_percent": 19, "nitrogen": 0}, "nominal_atomic_percent": {"Al": 10.91, "Hf": 11.27, "La": 7.27, "O": 63.64, "Ti": 6.91}, "method": "One cell of this glass, which learned potentials quenched from the melt and DFT then relaxed. One cell's values scatter about the glass's. Springs kept the hot anions from pairing. So fast a quench leaves more disorder than a real glass has, and the composition may really crystallise or unmix. VASP then calculated the cells in r²SCAN+rVV10 at one k-point, without spin. A cell counts as relaxed if no force is over 0.15 eV/Å. A learned potential proposes how the ions follow a strain or a field, and directions in which it slides are pinned. That can leave one cell's modulus a fifth too high. The moduli are Voigt's averages, an upper bound. Neighbours are counted within 1.32 times the cation's usual distance to its three nearest anions, and their means are over the cations. The mean bond length averages each kind of bond's median. The formation energy is from the elements' crystals and molecules, whose runs had their own cutoff and k-meshes, with no correction. The electrons' responses are plain r²SCAN's. The spectrum is of independent electrons on a finer mesh, with the empty bands raised by HSE06's shift. Tauc's line is fitted where α is 30,000 to 200,000 per cm, and no gap is given where it ends well below the cells' lowest transitions. The index is at 633 nm, from ε∞ in a finite field, with that spectrum's dispersion.", "check_against_measurements": {"summary": "Against measurements on dense films and bulk glasses of oxides and oxynitrides, this method's mean error, and its root-mean-square error in a change, were: density 1% low and 5% (45 cases); Young's modulus 18% low and 21% (29 cases); index 1% high and 3% (34 cases); dielectric constant κ 3% low and 37% (76 cases); Tauc gap 13% low and 23% (31 cases, and 1 with no value). Over amorphous materials of all sorts, they were 1% high and 2% for 50 bond lengths, and 1% high and 13% for 53 coordination numbers. No formation energy or thermal conductivity was compared.", "properties": {"density": {"bar": "met", "least_change_taken_as_resolved": "12%"}, "Young's modulus": {"bar": "missed, with an error in a change of 21% (23% among films), against a bar of 11% and 64% for predicting no change", "least_change_taken_as_resolved": "26%"}, "refractive index": {"bar": "missed, with an error in a change of 4.1% among films, against a bar of 3.5% and 19% for predicting no change", "least_change_taken_as_resolved": "7%"}, "dielectric constant κ": {"bar": "missed, with an error in a change of 37% (45% among films), against a bar of 15% and 90% for predicting no change", "least_change_taken_as_resolved": "57%"}, "Tauc gap": {"bar": "missed, with an error in a change of 23%, against a bar of 9% and 39% for predicting no change", "least_change_taken_as_resolved": "26%"}, "mean bond length": {"bar": "missed, with an error in a change of 2.7% among films, against a bar of 2% and 22% for predicting no change", "least_change_taken_as_resolved": "4%"}, "mean coordination number": {"bar": "missed, with an error in a change of 13% (15% among films), against a bar of 10% and 69% for predicting no change", "least_change_taken_as_resolved": "17%"}}}, "atoms_in_the_cell": {"Al": 10, "Hf": 11, "La": 8, "O": 63, "Ti": 7}, "density_g_per_cm3": 6.321, "youngs_modulus_gpa": 140.412, "mean_coordination": 6.167, "mean_bond_length_angstrom": 2.148, "formation_energy_ev_per_atom": -3.556, "static_dielectric_constant": 18.079, "refractive_index": 2.044, "tauc_gap_ev": 4.636, "bulk_modulus_gpa": 121.116, "shear_modulus_gpa": 53.725, "electronic_dielectric_constant": 4.051, "hse06_gap_between_levels_at_gamma_ev": 4.509, "failures": [], "structure_from_the_learned_potential": {"cubic_cell_side_angstrom": 10.732, "positions_angstrom": {"Al": [[7.561, 7.453, 6.083], [5.066, 1.033, 1.326], [1.422, 7.287, 7.038], [0.086, 1.029, 3.1], [6.95, 9.109, 0.743], [1.778, 3.797, 2.559], [0.726, 5.301, 0.598], [4.451, 9.377, 10.178], [1.392, 2.532, 10.245], [3.731, 10.621, 3.254]], "Hf": [[8.177, 7.835, 3.099], [1.597, 10.581, 0.643], [2.192, 2.358, 5.337], [5.361, 1.831, 4.989], [9.875, 9.359, 5.486], [9.699, 8.59, 10.373], [6.832, 4.605, 4.466], [3.736, 4.355, 10.146], [9.361, 6.371, 8.242], [3.881, 1.421, 8.021], [8.534, 5.435, 0.791]], "La": [[9.025, 1.76, 0.02], [10.247, 5.552, 4.535], [4.059, 9.08, 6.397], [8.914, 2.062, 6.15], [7.183, 10.213, 8.274], [1.607, 8.053, 3.0], [6.814, 3.841, 8.367], [0.753, 10.579, 8.108]], "O": [[10.167, 6.367, 10.382], [4.59, 2.718, 0.804], [1.006, 8.856, 6.243], [4.917, 5.2, 0.883], [3.396, 0.293, 1.571], [5.124, 5.596, 5.269], [5.417, 0.504, 3.137], [8.754, 3.967, 4.688], [7.642, 5.931, 9.677], [0.042, 2.297, 9.005], [3.651, 6.572, 3.054], [7.431, 6.043, 7.259], [8.129, 10.08, 10.471], [0.541, 3.212, 6.285], [10.6, 10.414, 10.198], [6.591, 3.219, 6.007], [0.951, 2.536, 3.49], [8.523, 8.165, 8.757], [2.629, 9.523, 9.862], [2.088, 3.737, 0.788], [5.564, 10.298, 0.491], [9.281, 6.155, 2.566], [7.355, 1.113, 4.706], [3.438, 9.152, 4.093], [9.447, 7.3, 6.366], [5.684, 3.248, 3.446], [1.071, 10.353, 2.608], [3.765, 8.001, 0.57], [7.563, 6.516, 4.556], [2.857, 7.653, 8.044], [10.391, 0.482, 4.777], [2.813, 4.025, 4.03], [2.476, 1.243, 9.648], [2.198, 6.004, 10.47], [2.023, 3.822, 9.004], [3.377, 1.223, 4.287], [2.322, 0.873, 6.806], [6.812, 1.708, 1.491], [7.062, 5.007, 2.356], [0.664, 1.616, 0.884], [10.079, 4.109, 0.62], [5.006, 5.678, 8.961], [8.32, 7.776, 0.93], [9.324, 4.275, 8.028], [7.72, 9.744, 2.377], [10.122, 8.218, 3.771], [3.887, 2.824, 6.281], [0.442, 8.092, 8.783], [5.176, 0.478, 6.474], [4.66, 10.364, 8.671], [7.401, 3.729, 0.157], [4.681, 2.985, 8.961], [5.973, 8.292, 9.918], [6.156, 7.844, 2.077], [0.932, 8.419, 0.702], [7.908, 8.921, 5.036], [2.165, 6.566, 5.466], [7.778, 1.732, 8.442], [9.197, 1.305, 2.461], [6.153, 8.154, 7.095], [1.064, 5.435, 2.415], [9.332, 10.488, 7.104], [0.57, 5.782, 7.543]], "Ti": [[0.418, 3.888, 7.962], [6.117, 3.602, 1.524], [2.009, 7.743, 9.828], [3.513, 5.632, 4.613], [6.321, 6.9, 8.729], [4.732, 6.897, 1.605], [7.509, 0.703, 2.938]]}}, "structure_relaxed_by_dft": {"cubic_cell_side_angstrom": 10.718, "positions_angstrom": {"Al": [[7.561, 7.462, 6.064], [5.076, 1.042, 1.326], [1.379, 7.296, 7.027], [0.105, 1.04, 3.062], [6.943, 9.084, 0.753], [1.797, 3.805, 2.565], [0.739, 5.306, 0.584], [4.453, 9.372, 10.183], [1.376, 2.533, 10.249], [3.726, 10.6, 3.233]], "Hf": [[8.171, 7.799, 3.086], [1.6, 10.564, 0.629], [2.153, 2.313, 5.322], [5.338, 1.832, 4.989], [9.878, 9.364, 5.442], [9.686, 8.578, 10.355], [6.806, 4.616, 4.496], [3.741, 4.328, 10.138], [9.347, 6.363, 8.218], [3.872, 1.414, 8.011], [8.528, 5.432, 0.771]], "La": [[9.002, 1.756, 0.033], [10.263, 5.537, 4.526], [4.024, 9.09, 6.369], [8.902, 2.067, 6.152], [7.164, 10.205, 8.279], [1.622, 8.018, 2.972], [6.807, 3.84, 8.376], [0.721, 10.585, 8.09]], "O": [[10.146, 6.365, 10.349], [4.601, 2.719, 0.798], [0.999, 8.874, 6.236], [4.907, 5.186, 0.894], [3.408, 0.284, 1.547], [5.093, 5.586, 5.301], [5.411, 0.498, 3.138], [8.722, 3.982, 4.706], [7.626, 5.932, 9.643], [0.035, 2.283, 9.0], [3.657, 6.537, 3.064], [7.432, 6.044, 7.233], [8.128, 10.056, 10.476], [0.52, 3.182, 6.287], [10.586, 10.407, 10.186], [6.557, 3.219, 6.025], [0.953, 2.548, 3.48], [8.523, 8.161, 8.733], [2.642, 9.504, 9.836], [2.101, 3.724, 0.797], [5.578, 10.287, 0.501], [9.273, 6.113, 2.554], [7.34, 1.107, 4.715], [3.446, 9.128, 4.078], [9.448, 7.302, 6.339], [5.678, 3.253, 3.458], [1.092, 10.336, 2.597], [3.755, 7.992, 0.59], [7.529, 6.519, 4.548], [2.846, 7.636, 8.008], [10.437, 0.51, 4.77], [2.788, 4.024, 4.067], [2.455, 1.239, 9.638], [2.21, 5.99, 10.445], [2.01, 3.815, 9.007], [3.369, 1.216, 4.26], [2.339, 0.814, 6.786], [6.812, 1.723, 1.523], [7.02, 5.056, 2.359], [0.659, 1.61, 0.911], [10.087, 4.11, 0.583], [4.993, 5.672, 8.967], [8.307, 7.739, 0.92], [9.304, 4.262, 8.044], [7.727, 9.714, 2.372], [10.13, 8.182, 3.75], [3.85, 2.798, 6.271], [0.45, 8.061, 8.746], [5.18, 0.473, 6.473], [4.662, 10.356, 8.675], [7.397, 3.739, 0.174], [4.678, 2.983, 8.936], [5.964, 8.276, 9.917], [6.145, 7.849, 2.075], [0.928, 8.402, 0.669], [7.914, 8.916, 4.998], [2.091, 6.59, 5.424], [7.778, 1.732, 8.459], [9.181, 1.284, 2.473], [6.147, 8.147, 7.072], [1.088, 5.446, 2.399], [9.301, 10.471, 7.068], [0.562, 5.761, 7.506]], "Ti": [[0.407, 3.879, 7.966], [6.117, 3.623, 1.55], [2.031, 7.73, 9.794], [3.479, 5.633, 4.642], [6.301, 6.895, 8.7], [4.733, 6.878, 1.616], [7.498, 0.678, 2.955]]}}, "run_times": ["melt and quench on the learned potential PET-MAD-S 1.6 (with VASP's single points, to correct its pressure), 6 runs (99 to 102 atoms): 4,678 to 15,203 s each on 4 vCPUs (AMD EPYC, Intel Xeon).", "r²SCAN+rVV10 relaxation in VASP, 6 runs (99 to 102 atoms): 921 to 4,287 s each on 16 vCPUs (AMD EPYC, Intel Xeon).", "r²SCAN response to a field in VASP, 4 runs (99 to 102 atoms): 1,393 to 4,029 s each on 16 vCPUs (AMD EPYC, Intel Xeon).", "r²SCAN+rVV10 force constants in VASP, 4 runs (99 to 102 atoms): 957 to 3,859 s each on 16 vCPUs (AMD EPYC, Intel Xeon).", "r²SCAN+rVV10 elastic constants in VASP, 6 runs (99 to 102 atoms): 1,382 to 5,071 s each on 16 vCPUs (AMD EPYC, Intel Xeon).", "HSE06 levels in VASP, 4 runs (99 to 102 atoms): 281 to 685 s each on 16 vCPUs (AMD EPYC, Intel Xeon).", "r²SCAN optical spectrum in VASP, 4 runs (99 to 102 atoms): 674 to 1,563 s each on 16 vCPUs (AMD EPYC, Intel Xeon)."]}